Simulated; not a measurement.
{"formula": "Rb3LiTl2F9", "space_group": "P-3m1", "property": "plasma frequency and Fermi velocity", "method": {"name": "r²SCAN", "program": "The DFT code and BoltzTraP2 26.3.1", "known_error": "In our tests on 28 metals, its plasma frequencies missed the measured ones by 13% in the median and were mostly too high, most of all in the magnets Fe and FeSn, at 1.7 and 2.6 times the measured."}, "notes": ["BoltzTraP2 interpolated the bands from 231 irreducible k-points. The sums over the Fermi surface are at 300 K, without spin–orbit coupling. The plasma frequency is Drude's, unscreened. All electrons are taken to have one mean free path λ, which isn't calculated. Correlations that make electrons heavier are left out."], "caution": "The crystal's structure or ground state is in some doubt; see the notes after the results.", "structure": {"cell": {"a": 6.159, "c": 7.661}, "sites": [["Rb", "1a", 0, 0, 0], ["Rb", "2d", "1/3", "2/3", 0.3461], ["Li", "1b", 0, 0, 0.5], ["Tl", "2d", "1/3", "2/3", 0.8139], ["F", "3e", 0.5, 0, 0], ["F", "6i", 0.159, 0.841, 0.6581]], "relaxed_in": "r²SCAN", "starting_structure": "a calculated one from the Alexandria database"}, "values": {"plasma_frequency_eV": 1.82, "rms_fermi_velocity_1e5_m_per_s": 4.53, "resistivity_times_mean_free_path_1e-16_ohm_m2": 66.7, "lowest_plasma_frequency_eV": 0.6, "highest_plasma_frequency_eV": 2.19, "resistivity_times_mean_free_path_along_best_axis_1e-16_ohm_m2": 46.1, "resistivity_times_mean_free_path_along_worst_axis_1e-16_ohm_m2": 620}, "ground_state": {"method": "r²SCAN", "program": "dft", "energy_above_hull_meV_per_atom": 68, "magnetic_order": "none"}, "notes_on_the_results": {"notes": ["The plasma frequency is 2.19 eV in the ab plane and 0.60 along c, with a root mean square of 1.82. On their own k-mesh, these sums have 0.10 states per eV and atom at the Fermi level.", "The resistivity times λ is 46.1 × 10⁻¹⁶ Ω m² in the ab plane and 620 along c, with a harmonic mean of 66.7.", "The remaining notes are on the crystal's structure and ground state.", "The ground state's Fermi level lies about 1.1 eV above a gap of about 2.5 eV, with 1 electron between them for every 15 atoms.", "In our runs, under 1% of the halogen-rich crystals that began from a measured structure were metals without moments. So the real crystal may distort, split its valences or take moments, and have a gap, though HSE06 seldom opened one in such a metal's own structure."]}, "run_times": {"this_property": ["r²SCAN single point with band energies, 5 runs (15 atoms, 240 k-points): from 7 s (bands at 38 k-points) to 50 s (bands at 320 k-points) on 16 vCPUs (Intel Xeon), summing to 2.0 min.", "BoltzTraP2, band interpolation and Boltzmann transport, 3 runs (15 atoms, 1 band): from 2 s (38 irreducible k-points) to 3 s (231 irreducible k-points) on 4 vCPUs (AMD EPYC), summing to 7 s.", "Together these used 33 vCPU-minutes."]}}